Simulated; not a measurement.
{"formula": "Al5Sb3Po3", "space_group": "Pmm2", "property": "relaxed structure and formation energy", "method": {"name": "r²SCAN+rVV10", "program": "our DFT code", "known_error": "On compounds with a large volume per atom in our tests, it missed measured formation enthalpies by 0.06 eV per atom and volumes by 1.7% on average."}, "notes": ["A learned potential took the relaxation's first steps, and DFT finished it. No distortion of lower symmetry was looked for, except any that an order of spins or orbitals brings, so the crystal may be unstable against one.", "The values with spin–orbit coupling rest on a further run, with no atom moved. All the others leave it out. In our tests on six compounds, our DFT code and VASP differed by 0.01 eV per atom on average in the coupling's effect on the formation energy.", "The hull is built from a list of measured and predicted phases of these elements, in the same method. Most of those were relaxed by a learned potential and then loosely by DFT, which in a few left the potential's cell as it was.", "Without spin–orbit coupling, which lowers free atoms of Tl, Pb, Bi and Po, the cohesive energy is too high.", "The density takes Po's mass number as 209.", "A label such as Al1 counts that element's sites, in the structure's order.", "Our list of phases has no other structure of this formula, so none was compared.", "Nearly all the compounds of Po from which the hull is built are copies of like elements' compounds, so a missing competing phase is likelier than usual.", "Polonium has no stable isotope, so this crystal is radioactive.", "Its two gaps alone don't show whether spin–orbit coupling has inverted the bands.", "Without spin–orbit coupling, the gap in r²SCAN+rVV10 of a compound of Pb, Bi or Po can be far wider than the real one, as it is in PbTe and Bi₂Te₃.", "With spin–orbit coupling a gap in r²SCAN+rVV10 is usually too narrow, unless the bands are inverted, so it needn't be nearer the real one than the gap without."], "caution": "Some of these results are doubtful; see the notes after them.", "values": {"formation_energy_eV_per_atom": -0.244, "energy_above_hull_meV_per_atom": 10, "cohesive_energy_eV_per_atom": 3.38, "band_gap_eV": 0.54, "gap_is_direct": false, "least_direct_gap_eV": 0.63, "density_g_per_cm3": 5.37, "volume_Å3_per_atom": 31.67, "magnetic_order": "none", "formation_energy_with_spin_orbit_eV_per_atom": -0.192, "band_gap_with_spin_orbit_eV": 0.35, "least_direct_gap_with_spin_orbit_eV": 0.46, "dimensions_of_bonding": 3, "is_polar": true, "nearest_neighbours_Å": {"Al–Po": 2.66, "Al–Sb": 2.66}, "neighbours": {"Al1": "4 Sb (2 at 2.66 and 2 at 2.67 Å) [tetrahedron]", "Al2": "3 Po (1 at 2.66 and 2 at 2.78 Å) and 1 Sb at 2.67 Å", "Al3": "3 Sb (1 at 2.66 and 2 at 2.67 Å) and 1 Po at 2.74 Å", "Sb1 and Sb2": "4 Al at 2.66 to 2.67 Å [tetrahedron]", "Po1": "2 Al at 2.66 Å (105° apart)", "Po2": "3 Al (1 at 2.74 and 2 at 2.78 Å)"}, "shortest_distances_of_other_pairs_Å": {"Po–Po": 3.94}, "lowest_mixture_of_other_formulas": [{"formula": "AlSb", "space_group": "F-43m", "share_of_atoms": 0.545, "formation_energy_eV_per_atom": -0.238, "structure_is_from": "the Materials Project"}, {"formula": "Al2Po3", "space_group": "P2_1/c", "share_of_atoms": 0.455, "formation_energy_eV_per_atom": -0.274, "structure_is_by_analogy": true}], "energy_above_that_mixture_meV_per_atom": 10}, "structure": {"cell": {"a": 4.331, "b": 13, "c": 6.187}, "sites": [["Al", "1a", 0, 0, 0], ["Al", "2g", 0, 0.3376, -0.0013], ["Al", "2h", 0.5, 0.1659, 0.5021], ["Sb", "1c", 0.5, 0, 0.2506], ["Sb", "2g", 0, 0.1683, 0.7535], ["Po", "1b", 0, 0.5, 0.7367], ["Po", "2h", 0.5, 0.3483, 0.2797]], "relaxed_in": "r²SCAN+rVV10", "before_relaxation": {"source": "a guess, made by putting other elements into another crystal's structure, with its cell estimated from like compounds, by learned potentials and a fit to DFT's volumes", "space_group": "Pmm2", "cell": {"a": 4.348, "b": 13.057, "c": 6.247}, "sites": [["Al", "1a", 0, 0, 0], ["Al", "2g", 0, 0.3354, 0.0011], ["Al", "2h", 0.5, 0.1648, 0.5032], ["Sb", "1c", 0.5, 0, 0.2501], ["Sb", "2g", 0, 0.1682, 0.7531], ["Po", "1b", 0, 0.5, 0.748], ["Po", "2h", 0.5, 0.3458, 0.2755]]}}, "notes_on_the_results": {"notes": ["With a gap as narrow as this crystal's, r²SCAN+rVV10 can put the wrong valley lowest, as it does in Ge.", "The formation energy is relative to fcc Al, rhombohedral Sb and simple cubic Po.", "The relaxed crystal is itself among the listed phases, one built by analogy with a form of Al₅Sb₃Te₃.", "No moments survive from a start with parallel spins.", "The band gap is indirect, from the zone-boundary point k = (0, 0.5, 0) to the zone-boundary point k = (0, 0.5, 0.5). The least direct gap lies at Γ. Here k is in the reciprocal axes of the conventional cell."]}, "run_times": {"relaxation_and_ground_state": ["The learned potential PET-MAD, first guess at the structure, which DFT may not use (11 atoms): 13 s on 4 vCPUs (AMD EPYC).", "Our DFT code, r²SCAN+rVV10 single point, 3 runs (11 atoms): from 30 s (32 k-points) to 1.9 min (24 k-points, spin-polarised) on 4 vCPUs (Intel Xeon), summing to 3.4 min.", "Our DFT code, r²SCAN+rVV10 relaxation (11 atoms, 60 k-points, 7 steps): 1.7 min on 16 vCPUs (Intel Xeon).", "Our DFT code, r²SCAN+rVV10 single point with band energies, 2 runs (11 atoms, 64 k-points): 8 s (bands at 26 k-points) and 14 s (bands at 100 k-points) on 16 vCPUs (AMD EPYC).", "Our DFT code, r²SCAN+rVV10+SOC single point with band energies, 2 runs (11 atoms, 32 k-points): 67 s (bands at 10 k-points) and 15 min (with a search for the band edges over many further k-points) on 16 vCPUs (Intel Xeon).", "Together these used 5.2 vCPU-hours."]}}